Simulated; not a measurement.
{"material": "amorphous La₀.₇Zn₀.₃O₁.₁₆N₀.₁₃ on GaN", "family": "amorphous insulators on GaN and silicon carbide", "design": {"channel": "GaN", "host": "La", "guest": "Zn", "share": 0.3, "nitrogen": 0.1}, "what": "one cell of amorphous La₀.₇Zn₀.₃O₁.₁₆N₀.₁₃", "formula": "La30Zn13N6O49", "method": "Quenched from the melt with the learned potential PET-MAD, which also gave the vibrations, and relaxed with its cell in r²SCAN (our DFT code). The gap with vibrations is from one snapshot, so its difference from the gap at rest is noisy. A gap is at Γ. It passes over one filled level for every 20 anions, and up to as many empty ones that are spread over fewer than ten atoms. The optical permittivity is from r²SCAN in VASP.", "check_against_measurements": {"summary": "Barriers for holes were compared with 18 photoemission values from three groups, mostly of simple oxides on GaN. A change of insulator within one group's values was 0.63 eV off, against 1.03 eV for predicting no change, but among the metal oxides alone it was hardly better than predicting no change. Barriers for electrons failed the same check (1.6 eV off, no better than no change), and oxynitrides, the interface's own dipole and the other properties are unchecked.", "properties": {"barrier for holes": {"bar": "missed, with an error in a change of 0.63 eV, where 0.5 was allowed and predicting no change gives 1.03", "least_change_taken_as_resolved": "0.65 eV"}}, "failed": {"barrier for electrons": "an error in a change of 1.63 eV, against a bar of 0.50 and 1.60 for predicting no change"}}, "known_limit": "Against 12 measured cases on GaN and SiC, ten of this method's conduction edges were within about 0.8 eV, as often high as low. MgO's was about 3 eV too low, and that of an oxide of Al and Ti 1.5 eV too high. So a change in the barrier for electrons between insulators was no better than predicting none.", "caveats": ["By our own rule, a cell is partly crystallised if its cations' strongest Bragg peak is over half a perfect crystal's. Glassy ones have 0.15 to 0.4 of it, and some lie between.", "The hybrid's gaps of these glasses can miss those of real films by about 2 eV either way. Silica's is 9.9 eV against a measured 8.9 (Afanas'ev and Stesmans, 2000), and MgO's barriers on GaN are 2.3 eV for holes and 0.1 for electrons, against a measured 1.2 and 2.8 (Supardan and colleagues, 2019)."], "quench_ps": 14.1, "partly_crystallised": false, "density_g_cm3": 6.035, "optical_permittivity_zz": 4.49, "gap_ev": {"r2scan": 2.597, "hse06": 3.471, "dielectric_dependent_pbe0": 3.983, "dielectric_dependent_pbe0_with_vibrations": 3.88}, "cations": {"La": {"anions_around": 6.233, "median_bond_angstrom": 2.473}, "Zn": {"anions_around": 3.769, "median_bond_angstrom": 1.988}}, "largest_force_left_ev_angstrom": 0.032, "structure_from_learned_potential": {"lattice_angstrom": [[11.658, 0.0, 0.0], [0.0, 11.658, 0.0], [0.0, 0.0, 11.658]], "sites_fractional": [["N", 0.7902, 0.6004, 0.9897], ["La", 0.2861, 0.3896, 0.5447], ["La", 0.1547, 0.0548, 0.4488], ["La", 0.8243, 0.0962, 0.8484], ["O", 0.6036, 0.3751, 0.267], ["O", 0.2076, 0.748, 0.6872], ["Zn", 0.4569, 0.3583, 0.1828], ["La", 0.0185, 0.8444, 0.7067], ["La", 0.2043, 0.2242, 0.2137], ["Zn", 0.2392, 0.7832, 0.8743], ["O", 0.1443, 0.2859, 0.4383], ["O", 0.8737, 0.5144, 0.2321], ["La", 0.7163, 0.3427, 0.4318], ["La", 0.0529, 0.3203, 0.9366], ["O", 0.3778, 0.5647, 0.5272], ["O", 0.4054, 0.3564, 0.7121], ["O", 0.0657, 0.0747, 0.2408], ["O", 0.5426, 0.5138, 0.8555], ["La", 0.4846, 0.6842, 0.9454], ["O", 0.9584, 0.1125, 0.4687], ["La", 0.5389, 0.5531, 0.6638], ["La", 0.3176, 0.9568, 0.7128], ["O", 0.9012, 0.398, 0.5008], ["O", 0.7242, 0.0465, 0.0334], ["N", 0.3527, 0.1144, 0.338], ["Zn", 0.2993, 0.1382, 0.9689], ["O", 0.477, 0.2108, 0.0998], ["O", 0.1816, 0.112, 0.6566], ["N", 0.3875, 0.1327, 0.8316], ["La", 0.7563, 0.4179, 0.8726], ["Zn", 0.3438, 0.9022, 0.0625], ["O", 0.4012, 0.7482, 0.3655], ["La", 0.8694, 0.5753, 0.5894], ["Zn", 0.5863, 0.8808, 0.6656], ["O", 0.6802, 0.9827, 0.7591], ["O", 0.2941, 0.9155, 0.5124], ["La", 0.8022, 0.0043, 0.5309], ["Zn", 0.4294, 0.2461, 0.3857], ["O", 0.7393, 0.5561, 0.7238], ["N", 0.145, 0.9157, 0.8568], ["Zn", 0.4291, 0.0786, 0.1945], ["La", 0.1489, 0.5617, 0.7607], ["O", 0.5978, 0.6988, 0.2113], ["Zn", 0.0918, 0.065, 0.7935], ["O", 0.8505, 0.7598, 0.5124], ["La", 0.7655, 0.7441, 0.8429], ["O", 0.0215, 0.1226, 0.9325], ["O", 0.5559, 0.7383, 0.7404], ["La", 0.9959, 0.2515, 0.6119], ["O", 0.3443, 0.3882, 0.3069], ["O", 0.8297, 0.2474, 0.2756], ["La", 0.9588, 0.6217, 0.079], ["O", 0.5091, 0.324, 0.4988], ["O", 0.395, 0.8691, 0.8973], ["O", 0.3271, 0.7368, 0.1045], ["O", 0.9707, 0.6568, 0.7459], ["O", 0.096, 0.6539, 0.3199], ["O", 0.0821, 0.3869, 0.1801], ["La", 0.4848, 0.558, 0.3611], ["O", 0.6346, 0.8221, 0.9699], ["O", 0.9439, 0.0473, 0.6936], ["N", 0.6552, 0.5609, 0.4738], ["O", 0.7171, 0.1795, 0.5539], ["O", 0.6396, 0.2298, 0.8437], ["La", 0.6842, 0.5327, 0.1521], ["La", 0.4608, 0.9422, 0.4212], ["La", 0.2474, 0.5479, 0.0899], ["Zn", 0.6864, 0.7194, 0.4759], ["O", 0.8659, 0.3134, 0.0274], ["La", 0.0464, 0.4636, 0.3693], ["Zn", 0.4524, 0.7837, 0.2112], ["O", 0.1318, 0.5309, 0.5491], ["La", 0.5495, 0.0064, 0.9266], ["O", 0.4321, 0.4968, 0.0864], ["La", 0.0476, 0.9552, 0.0359], ["O", 0.9047, 0.2977, 0.784], ["La", 0.5476, 0.1938, 0.6677], ["Zn", 0.2779, 0.2351, 0.7562], ["O", 0.6347, 0.8691, 0.5025], ["La", 0.7102, 0.8763, 0.1489], ["N", 0.5005, 0.938, 0.1525], ["O", 0.4832, 0.0117, 0.6143], ["O", 0.6371, 0.3823, 0.0294], ["O", 0.2892, 0.6287, 0.8977], ["O", 0.8989, 0.887, 0.8806], ["O", 0.088, 0.5215, 0.9579], ["La", 0.6928, 0.2233, 0.1232], ["O", 0.8138, 0.9648, 0.3195], ["O", 0.2499, 0.0381, 0.0866], ["O", 0.1555, 0.3464, 0.7385], ["La", 0.4626, 0.346, 0.9233], ["La", 0.2288, 0.7191, 0.4834], ["La", 0.9567, 0.8051, 0.3437], ["O", 0.9332, 0.8115, 0.1392], ["Zn", 0.915, 0.1056, 0.3047], ["O", 0.0691, 0.871, 0.4855], ["O", 0.2493, 0.2961, 0.0163], ["Zn", 0.9157, 0.3553, 0.1778]]}, "structure_after_r2scan": {"lattice_angstrom": [[12.137, 0.005, -0.46], [0.005, 11.239, -0.08], [-0.46, -0.08, 11.889]], "sites_fractional": [["N", 0.7963, 0.5861, 0.9955], ["La", 0.3043, 0.3906, 0.5204], ["La", 0.1419, 0.0562, 0.4504], ["La", 0.8343, 0.0901, 0.8608], ["O", 0.5925, 0.3667, 0.2674], ["O", 0.1992, 0.7583, 0.6754], ["Zn", 0.4558, 0.3685, 0.16], ["La", 0.0249, 0.8693, 0.7343], ["La", 0.2055, 0.2289, 0.2229], ["Zn", 0.2522, 0.7688, 0.9142], ["O", 0.1629, 0.2852, 0.4099], ["O", 0.8627, 0.5021, 0.2384], ["La", 0.7255, 0.3487, 0.4269], ["La", 0.0489, 0.3223, 0.9462], ["O", 0.3867, 0.5798, 0.5133], ["O", 0.3819, 0.3194, 0.6917], ["O", 0.0572, 0.071, 0.2426], ["O", 0.5482, 0.4974, 0.8275], ["La", 0.4872, 0.6741, 0.9246], ["O", 0.956, 0.1206, 0.4692], ["La", 0.5542, 0.5587, 0.6433], ["La", 0.3062, 0.9437, 0.7099], ["O", 0.9044, 0.4014, 0.5157], ["O", 0.7171, 0.0418, 0.0258], ["N", 0.3856, 0.1347, 0.3388], ["Zn", 0.3241, 0.1749, 0.0106], ["O", 0.4743, 0.2135, 0.084], ["O", 0.1671, 0.1044, 0.6445], ["N", 0.3272, 0.1224, 0.8556], ["La", 0.7506, 0.4125, 0.8738], ["Zn", 0.3517, 0.9218, 0.05], ["O", 0.3976, 0.7605, 0.342], ["La", 0.8626, 0.5869, 0.5966], ["Zn", 0.5904, 0.881, 0.664], ["O", 0.6911, 0.9594, 0.776], ["O", 0.2901, 0.9185, 0.5079], ["La", 0.8013, 0.0042, 0.5203], ["Zn", 0.4681, 0.2774, 0.3611], ["O", 0.7454, 0.564, 0.7293], ["N", 0.147, 0.8888, 0.8964], ["Zn", 0.4445, 0.0822, 0.2026], ["La", 0.1455, 0.5654, 0.7557], ["O", 0.5983, 0.7018, 0.2162], ["Zn", 0.1854, 0.0556, 0.8991], ["O", 0.8424, 0.7789, 0.5143], ["La", 0.771, 0.7472, 0.8547], ["O", 0.0406, 0.1167, 0.9435], ["O", 0.554, 0.7371, 0.7373], ["La", 0.9904, 0.2371, 0.6402], ["O", 0.3551, 0.4123, 0.2819], ["O", 0.8224, 0.245, 0.2751], ["La", 0.9642, 0.6026, 0.098], ["O", 0.5179, 0.357, 0.5014], ["O", 0.3984, 0.8651, 0.8897], ["O", 0.3309, 0.7442, 0.0816], ["O", 0.9739, 0.6721, 0.742], ["O", 0.0769, 0.6406, 0.3289], ["O", 0.0614, 0.3781, 0.1789], ["La", 0.4873, 0.572, 0.3523], ["O", 0.6348, 0.8066, 0.9711], ["O", 0.9135, 0.0461, 0.6892], ["N", 0.6655, 0.5693, 0.4717], ["O", 0.7022, 0.1826, 0.5382], ["O", 0.6062, 0.2175, 0.8306], ["La", 0.6856, 0.5342, 0.1452], ["La", 0.4472, 0.9449, 0.4278], ["La", 0.2619, 0.539, 0.0784], ["Zn", 0.6864, 0.7348, 0.4694], ["O", 0.8546, 0.2841, 0.0232], ["La", 0.0353, 0.4471, 0.3784], ["Zn", 0.4561, 0.7928, 0.1967], ["O", 0.1522, 0.5196, 0.5474], ["La", 0.5535, 0.9995, 0.9061], ["O", 0.4498, 0.5049, 0.0607], ["La", 0.0424, 0.9472, 0.06], ["O", 0.8943, 0.2925, 0.7943], ["La", 0.5466, 0.1981, 0.6417], ["Zn", 0.2515, 0.2293, 0.7464], ["O", 0.6256, 0.8845, 0.5037], ["La", 0.7012, 0.877, 0.1505], ["N", 0.506, 0.9471, 0.1351], ["O", 0.475, 0.0064, 0.6428], ["O", 0.6376, 0.3775, 0.0224], ["O", 0.2968, 0.6063, 0.8834], ["O", 0.907, 0.8953, 0.8969], ["O", 0.0912, 0.5324, 0.9672], ["La", 0.6859, 0.2148, 0.1212], ["O", 0.8103, 0.9641, 0.3131], ["O", 0.2526, 0.05, 0.0975], ["O", 0.1316, 0.346, 0.7645], ["La", 0.4634, 0.3435, 0.9003], ["La", 0.2201, 0.7166, 0.4807], ["La", 0.9432, 0.7942, 0.3459], ["O", 0.9296, 0.8021, 0.1453], ["Zn", 0.915, 0.1032, 0.3048], ["O", 0.0693, 0.8681, 0.4671], ["O", 0.2504, 0.3262, 0.0436], ["Zn", 0.9057, 0.3387, 0.1715]]}, "run_times": ["r²SCAN and HSE06 on the channel's crystal in our DFT code (4 atoms): 11 s on 16 vCPUs (Intel Xeon).", "melt, quench and vibrations of the glass with PET-MAD, 6 runs (98 atoms): 1,803 to 2,011 s each on 4 vCPUs (AMD EPYC).", "r²SCAN relaxation of the glass in our DFT code, 6 runs (98 atoms): 229 to 930 s each on 16 vCPUs (AMD EPYC, Intel Xeon).", "levels of the glass in our DFT code, once with HSE06 and twice with dielectric-dependent PBE0, 6 runs (98 atoms): 443 to 724 s each on 16 vCPUs (AMD EPYC, Intel Xeon).", "melt and quench of the insulator on the channel with PET-MAD, 10 runs (284 atoms): 761 to 2,189 s each on 16 vCPUs (AMD EPYC, Intel Xeon).", "r²SCAN relaxation of the stack in our DFT code, 10 runs (374 atoms): 537 to 1,206 s each on 16 vCPUs (AMD EPYC, Intel Xeon)."]}